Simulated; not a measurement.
{"formula": "YRh5", "space_group": "P6/mmm", "property": "Raman spectrum", "method": {"name": "harmonic modes at Γ, from force constants by perturbation theory in r²SCAN", "program": "The DFT code, with our own scripts for the modes and their symmetries", "known_error": "In our tests on 8 metals, half of 23 measured Raman lines were met within 2.1%, but three were 13 to 15% off; none of those crystals had an imaginary mode at Γ."}, "notes": ["The lines' areas aren't calculated.", "The k-points can move a metal's low modes far: in our tests a denser mesh raised one by half in one metal, and made a large imaginary one real in another."], "caution": "Some of these results are doubtful; see the notes after them.", "structure": {"cell": {"a": 5.182, "c": 4.29}, "sites": [["Y", "1a", 0, 0, 0], ["Rh", "2c", "1/3", "2/3", 0], ["Rh", "3g", 0.5, 0, 0.5]], "relaxed_in": "r²SCAN", "starting_structure": "a measured one from the Crystallography Open Database"}, "values": {"lines_allowed_by_symmetry": 1, "strongest_line_cm-1": null, "strongest_line_percent_of_area": null, "strongest_line_efficiency_1e-9_per_cm_per_sr": null, "total_efficiency_1e-9_per_cm_per_sr": null, "lines": [{"frequency_cm-1": 123, "symmetry": "E2g", "kinetic_energy_and_motion": "Rh 100%"}], "optical_modes_by_where_symmetry_allows_them": {"Raman": "E2g", "infrared": "2A2u + 3E1u", "neither Raman nor infrared": "B1g + B1u + B2u + E2u"}}, "ground_state": {"method": "r²SCAN", "program": "dft", "energy_above_hull_meV_per_atom": 79, "magnetic_order": "none"}, "notes_on_the_results": {"notes": ["In r²SCAN the crystal has no gap, so any laser would be in resonance.", "No strongest line or area counts as a value, since the structure is unstable as calculated.", "An imaginary frequency means that in r²SCAN the crystal would distort along that vibration. Moving the atoms along the vibration at 38i cm⁻¹ would lower the space group to P-62m.", "An imaginary mode, B1u at 38i cm⁻¹, isn't Raman-active, and so isn't among the lines.", "Its harmonic spectrum, by frozen waves, has a mode of 71i cm⁻¹ at A, so the crystal may distort at 0 K, and all of this is for the undistorted structure."]}, "run_times": {"this_property": ["r²SCAN DFPT Γ-point phonons with their ground state (6 atoms, 1,200 k-points): 23 min on 4 vCPUs (Intel Xeon 6975P-C)."]}}